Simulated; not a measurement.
{"formula": "Sr6ZrO8", "space_group": "Fm-3m", "property": "point defect", "of": {"defect": "Sr vacancy"}, "method": {"name": "r²SCAN supercell at one k-point, searched from several starting structures in PBEsol, corrected for its size, and set against HSE06's band edges", "program": "VASP 6.6.1, with our DFT code for the band edges and the permittivity, and pydefect 0.10.1 for the correction", "known_error": "This sort of defect wasn't checked systematically, but donors' levels deeper than 0.1 eV were 0.4 eV from measured ones on average, and anion vacancies' 0.6 eV, and localised holes were up to 0.8 eV too deep; formation energies were 0.5 eV off for Schottky and Frenkel pairs, nearly all in halides, and a like calculation of neutral oxygen vacancies was 0.8 eV off."}, "notes": ["At a charge of 0 or above, the vacancy's holes can bond the anions around it in many ways. So further starting structures brought those anions together, or moved one towards the empty site. The most promising new structures, if any, were also relaxed in r²SCAN, and count where it finds them clearly lower. A still lower one isn't ruled out.", "The remaining notes are on the crystal's structure and ground state.", "The gap in r²SCAN is typically 20 to 30% too narrow, by our tests."], "caution": "Some of these results are doubtful; see the notes after them.", "structure": {"cell": {"a": 10.145}, "sites": [["Sr", "24d", 0, 0.25, 0.25], ["Zr", "4a", 0, 0, 0], ["O", "8c", 0.25, 0.25, 0.25], ["O", "24e", 0.211, 0, 0]], "relaxed_in": "r²SCAN", "starting_structure": "a calculated one from the Alexandria database"}, "values": {"host_band_gap_eV": 5.3, "stable_charges": null, "transition_levels": [{"charges": "+1/0", "above_valence_band_eV": null, "below_conduction_band_eV": null}, {"charges": "0/-1", "above_valence_band_eV": null, "below_conduction_band_eV": null}, {"charges": "-1/-2", "above_valence_band_eV": 1.55, "below_conduction_band_eV": 3.75, "kind": "hole localised at the defect"}], "formation_energy_with_fermi_level_at_valence_band_top_eV": {"+1": 2.95, "0": null, "-1": 4.34, "-2": 5.9}, "formation_energy_with_fermi_level_in_mid_gap_eV": 0.6, "growth_for_these_energies": {"favours_the_defect": "most", "chemical_potentials_from_elements_at_0_K_eV": {"Sr": -4.85}, "in_equilibrium_with": ["the phases into which the crystal would decompose, in its place", "O₂ gas at 1000 K and 1 bar", "solid SrO from the Materials Project"]}, "opposite_growth": {"chemical_potentials_from_elements_at_0_K_eV": {"Sr": 0.0}, "in_equilibrium_with": ["the phases into which the crystal would decompose, in its place", "elemental Sr"], "adds_to_formation_energy_eV": 4.85}, "unpaired_electrons": {"+1": 1, "0": 0, "-1": 1, "-2": 0}, "capture_of_a_carrier": {"charge_before": -1, "captures": "electron", "zero_phonon_line_eV": 3.74, "relaxation_energy_eV": 1.17, "mean_phonon_energy_meV": 43, "huang_rhys_factor": 27.0, "classical_barrier_to_nonradiative_capture_eV": 1.41, "emission_peak_if_radiative_eV": 2.57, "emission_width_at_300_K_eV": 0.64}}, "ground_state": {"method": "r²SCAN", "program": "our DFT code", "energy_above_hull_meV_per_atom": 19, "magnetic_order": "none"}, "notes_on_the_results": {"notes": ["Charges from +2 to −2 were calculated, in a supercell of 60 atoms whose images lie 10.1 Å apart. There, at one mean-value k-point, away from Γ, VASP relaxed 30 defect structures with PBEsol, and then, with r²SCAN, the best at each charge that the defect held. A relaxation stops, often at its first step in the second functional, once it is predicted to gain under 4 meV more in the first or 8 meV in the second, and that gain is counted. One that runs out of steps may have up to 50 meV left. The size correction (after Kumagai and Oba) uses a static permittivity of 13.7.", "Aligned by the mean electrostatic potential, HSE06's valence-band top lies 0.74 eV below r²SCAN's, and its conduction-band bottom 0.24 eV above r²SCAN's, whose gap is 4.32 eV with the supercell's settings. Unless it is said below, a deep level stays put while those edges move, so its depth changes by that edge's shift.", "The charges' crossing (+1/−2) lies 0.98 eV above the valence-band top. At the level (−1/−2) the hole is localised on a single O (one with 3 Sr and 1 Zr neighbours). Its energy is taken from the orbital that it empties, in the distorted cell with that orbital filled, since r²SCAN would spread it out, and moves with the valence-band top from r²SCAN to HSE06.", "At a charge of −2, its 6 nearest O (at first 2.54 to 2.57 Å away) move about 0.15 Å outwards. At a charge of +1, with one unpaired electron and 91% of the atoms' spin on four O, one O atom nearby moves 1.8 Å, and then has 1 O at 1.45 Å. At a charge of −1 the defect has the localised hole. 78% of its orbital is on one O, with 8% on another O nearby. The first O's bond to Zr, of 2.08 Å, lengthens by 0.21 Å, and its 3 bonds to Sr, of 2.43 to 2.48 Å, lengthen by between 0.03 and 0.12 Å.", "These energies put the crystal 19 meV per atom above its competing phases of other formulas, which is within the functional's error, so it is taken as level with them, which narrows the chemical potentials' range or fixes them.", "At a charge of −1 the defect can capture an electron from the conduction-band bottom, which frees 3.74 eV. The atoms then move, by 3.1 amu^½ Å in mass-weighted distance, and give 1.17 eV to phonons, so the emission peaks at 2.57 eV. Of that relaxation, 0.43 eV is the correction for the cell's size, mostly for the ions' polarisation beyond it. The motion and its forces are only those within the cell. By the forces that set off that motion, the phonons' mean energy is 43 meV, and so the Huang–Rhys factor is 27. That makes the band 0.53 eV wide at half its height in the cold, and 0.64 eV at 300 K. The two states' parabolas cross 1.4 eV up, which is the classical barrier to capture without light. Any error in HSE06's gap passes into these energies. Stiff modes rule the phonons' mean energy, so the Huang–Rhys factor is a lower bound. In our tests in GaN, this method's emission peaks were 0.15 to 0.9 eV too low.", "These further numbers aren't settled. A state at a charge of +2 isn't counted, since this method can't put a further, loosely held hole on the same footing as the trapped first one. If it is counted, then by r²SCAN's own states, at +2, +1, 0, −1 and −2, without the trapped one, (+2/+1) lies 0.21 eV above the valence-band top.", "The closed shell at a charge of 0 came out unstable beside a stable open one, from whose structure it wasn't started. So a lower form or spin of it may have been missed, and its energy and levels aren't settled. By this method a hole also traps itself in the perfect crystal, by 0.62 eV, so no more than the rest of its depth binds it to the defect.", "These numbers aren't settled, and are only for information. The charges that came out stable are +1, −1 and −2. With the Fermi level at the valence-band top, the formation energy came out at 4.00 eV at a charge of 0. Counted from the valence-band top, the runs put the level (+1/−1) at 0.70 eV.", "O₂ is taken as no richer than at 1000 K and 1 bar, and all else is at 0 K. With the Fermi level less than 2.35 eV below the conduction-band bottom its energy is below zero, so it would form until it had pushed the Fermi level back.", "Its structure at a charge of 0 isn't described here, and may differ by bonds that are broken or made. Only the nearest neighbours are listed, so longer bonds may be left out. HSE06 often makes so wide a gap too narrow, by a few tenths of an eV or, in the widest, by over 2 eV, so levels may lie further from one edge or both than is given, and one just inside the true gap may be missed. The edges' error also passes into the formation energies of charged states, and of those with a shallow or localised carrier."]}, "run_times": {"this_property": ["Our DFT code, r²SCAN single point (15 atoms, 4×4×4 k-mesh): 7 s on 4 vCPUs (Intel Xeon 6975P-C).", "Our DFT code, HSE06 single point with band energies (15 atoms, 3×3×3 k-mesh, bands at 1 k-point): 19 s on 16 vCPUs (AMD EPYC).", "Our DFT code, r²SCAN single point with band energies (15 atoms, 4×4×4 k-mesh, bands at 4 k-points): 6 s on 4 vCPUs (Intel Xeon).", "Our DFT code, r²SCAN DFPT Γ-point phonons, permittivity and Born charges with their ground state (15 atoms, 4×4×4 k-mesh, further k-points of its own for the field's response): 73 s on 4 vCPUs (AMD EPYC 9R45).", "pydefect, finite-size charge corrections, 34 runs: 2 to 3 s each on 4 vCPUs, summing to 71 s.", "Its runs, timed or not, include those on the perfect crystal, and any on an element, but not those behind its hull of competing phases."]}}